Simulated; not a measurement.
{"material": "amorphous SiO₂/largely crystalline HfO₂ with an oxide layer of Ga, at 3.6×10¹⁴ cations/cm²", "family": "thinner and thicker dipole layers between amorphous silica and largely crystalline hafnia", "design": {"dopant": "Ga", "codopant": null, "share": 50, "cations": 4}, "added_cations_1e14_per_cm2": {"Ga": 3.63}, "method": "Learned potentials made this structure. NEP89 quenched the two films, and PET-MAD relaxed them, and then, with every mass set to 25 u, melted the middle of the stack at 5000 K, held it at 3200 K for 4.5 ps, cooled it to 1400 K in 9 ps and then to 100 K, and relaxed it. r²SCAN at 500 eV (PAW, Γ point, dipole correction) then relaxed it for up to 12 steps, towards 0.12 eV/Å. Atoms tagged 0 stayed where the potentials put them, and those tagged 2 moved as one body. The undoped stacks' and crystalline oxides' values were calculated beforehand in the DFT code, with the same PAW files. A threshold shift is the vacuum step of a blank, which is the same stack with a layer of HfO₂, less this stack's. The blank's layer has as many cations as this one. What HSE06 adds to the blank is taken from a blank with eight. No cell was tested for whether bonds still join the silica to the hafnia.", "check_against_measurements": "At this dose the method failed its check. With La, Al and Y, mean shifts from the blank were 0.165 V off, where predicting no shift gives 0.166, though the three came out in the measured order. From the stack with no layer, which wasn't the check's zero, they were 0.05 V off. The measured values were interpolated or scaled from other doses, and the other elements and quantities are unchecked at this one. No measured shift was compared for Ga.", "limits": "There is no silicon channel, gate metal or fixed charge, and the layer was put at the interface by hand. The potentials have no explicit long-range electrostatics. PET-MAD's energies favour large dipoles more than r²SCAN's do, so it probably exaggerates differences between layers. The slab's free faces can set its gap. The melt's height is fixed by an assumed volume for each oxide, which the added thickness mostly repeats.", "note": "This is one small glass. Its step scatters from glass to glass by 0.6 to 1.2 V, depending on the layer, so only the mean of many is a prediction. A state's shares are as the DFT code divides it among the atoms, and another division would give other shares.", "zero_of_the_shifts": "The blank only adds HfO₂ to HfO₂, which should shift nothing, yet its vacuum step lies 0.21 ± 0.05 V from that of the stack with no layer, for an unknown cause. So the zero of these shifts is unsure by about that much, and those from the blank were mostly more negative than the measured ones.", "threshold_shift_of_all_cells_V": {"mean": 0.1, "standard_error": 0.074, "cells": 126, "mean_from_the_stack_with_no_layer": 0.311}, "r2SCAN": {"vacuum_step_hafnia_less_silica_eV": -2.61, "slab_gap_eV": 3.684, "highest_filled_state_shares": {"Si": 0.02, "O": 0.96, "Hf": 0.01, "Ga": 0.01}, "lowest_empty_state_shares": {"Si": 0.0, "O": 0.4, "Hf": 0.6, "Ga": 0.0}, "threshold_shift_V": 1.024, "largest_force_left_eV_per_angstrom": 0.12, "dopants": {"Ga": {"effective_coordination_number": 4.18, "oxygen_bond_angstrom": 1.883, "share_of_its_oxygens_on_Si": 0.4, "share_of_its_oxygens_on_Hf": 0.67}}, "Si_O_Si_bridges": 41, "oxygens_on_one_Si": 14, "O_O_bonds": 0}, "structure_from_the_learned_potentials": {"cell_angstrom": [10.5, 10.5, 27.0], "elements": "Si Si Si Si O Si O O O O O O O O Si O Si O O O O Si Si O Si O Si Si O Si O Si O O Si O O Si Si O Si O O O Si O Si O O O O O O O O Si O O O Si O O O O O O Si O O O Si O O O O Hf Hf Hf O O Hf O Hf O Hf O O Hf O O Hf Hf O O Hf Hf O O Hf Hf O O O O Hf O O Hf O Hf O O Hf O O O O O O O Hf O O O O Hf Hf O O O O O Hf Hf O O O O O O O O Hf Hf O Ga O Ga Ga O O Ga O O", "tags": "1011010101001010100110011001000000101001000111001101111100101101010111101222222221111221111221211111112211122121212122121112112122111222121222221111111111", "positions_angstrom": [[5.955, 1.291, 10.534], [0.029, 0.477, 6.098], [3.725, 8.751, 16.135], [1.333, 0.928, 9.671], [0.359, 4.674, 5.459], [10.021, 3.28, 10.498], [9.82, 3.483, 7.481], [9.51, 10.139, 12.028], [0.684, 6.24, 7.669], [7.365, 0.996, 11.226], [0.181, 1.954, 5.447], [3.672, 9.9, 7.751], [0.281, 6.816, 10.384], [10.15, 7.222, 5.47], [4.835, 3.744, 9.374], [7.643, 7.976, 5.548], [10.435, 5.854, 9.1], [6.54, 6.491, 7.346], [8.519, 3.264, 5.178], [5.493, 0.113, 9.508], [2.249, 1.984, 15.489], [5.299, 6.483, 8.358], [2.772, 0.63, 7.149], [4.154, 4.411, 14.494], [8.144, 10.053, 11.201], [7.267, 3.893, 7.401], [9.726, 9.904, 8.619], [3.391, 2.142, 11.434], [4.418, 3.445, 7.85], [9.18, 8.419, 5.975], [9.658, 9.838, 5.299], [4.358, 3.107, 6.28], [4.987, 6.878, 5.268], [2.139, 1.494, 8.377], [9.554, 3.328, 13.651], [1.559, 10.446, 6.307], [4.512, 8.005, 12.583], [0.732, 6.16, 6.039], [6.57, 6.749, 5.758], [5.196, 7.996, 8.945], [3.713, 6.039, 5.93], [9.44, 8.628, 7.594], [3.912, 6.239, 7.534], [2.635, 2.568, 12.808], [4.437, 9.415, 9.171], [7.104, 8.964, 11.759], [8.556, 4.02, 8.356], [9.779, 0.637, 7.543], [6.007, 2.701, 9.741], [8.38, 4.339, 14.14], [2.232, 6.563, 5.537], [0.121, 1.843, 10.173], [5.358, 5.29, 9.463], [1.83, 5.53, 12.41], [8.556, 3.284, 9.786], [0.862, 6.798, 11.962], [7.074, 5.351, 5.108], [8.817, 5.601, 8.679], [9.924, 3.556, 12.086], [9.993, 3.36, 5.87], [0.416, 4.415, 9.754], [2.418, 1.014, 10.838], [3.708, 4.437, 5.582], [0.684, 9.967, 9.356], [3.584, 1.677, 6.191], [4.84, 1.488, 11.709], [7.146, 3.866, 5.776], [3.62, 3.425, 10.433], [3.487, 9.205, 10.466], [8.514, 9.833, 9.637], [3.244, 8.865, 12.066], [5.812, 2.971, 5.546], [9.082, 3.291, 16.953], [0.715, 6.7, 21.839], [7.718, 6.699, 21.832], [4.218, 0.08, 20.362], [5.967, 2.745, 21.462], [7.718, 0.082, 20.363], [5.967, 4.216, 20.07], [9.47, 6.744, 19.877], [9.467, 2.744, 21.469], [2.849, 10.16, 16.203], [6.245, 8.455, 13.469], [6.342, 3.323, 16.759], [0.665, 9.384, 16.412], [5.969, 6.743, 19.876], [9.468, 4.216, 20.078], [2.586, 1.396, 17.488], [7.485, 8.228, 17.692], [4.199, 5.592, 18.166], [7.747, 9.815, 16.368], [7.718, 5.33, 20.359], [7.714, 3.892, 21.89], [0.561, 5.526, 18.168], [0.718, 5.332, 20.365], [4.56, 4.397, 16.388], [4.22, 0.391, 18.3], [6.121, 0.419, 16.254], [0.432, 4.231, 16.575], [2.351, 4.254, 13.778], [1.806, 8.103, 12.116], [5.062, 8.623, 15.286], [2.464, 1.496, 19.88], [2.466, 9.468, 20.078], [9.649, 1.599, 17.83], [7.761, 0.65, 18.221], [10.135, 6.802, 13.029], [0.716, 0.082, 20.365], [5.969, 1.493, 19.879], [5.912, 6.989, 17.815], [2.464, 6.747, 19.881], [9.332, 1.831, 14.062], [4.218, 5.331, 20.361], [7.815, 9.748, 14.379], [4.219, 6.697, 21.835], [6.101, 5.783, 16.275], [9.466, 9.467, 20.073], [4.218, 3.89, 21.888], [0.665, 10.112, 14.479], [5.968, 9.465, 20.073], [5.813, 1.582, 17.743], [4.04, 2.778, 17.492], [7.744, 5.641, 18.233], [0.717, 1.45, 21.84], [2.324, 5.053, 16.295], [9.371, 7.034, 17.718], [2.467, 2.744, 21.465], [0.751, 7.97, 17.949], [7.716, 9.141, 21.89], [0.714, 9.142, 21.89], [9.511, 0.324, 16.341], [4.122, 8.08, 17.616], [2.355, 6.674, 17.68], [2.466, 7.995, 21.466], [4.218, 9.139, 21.889], [0.718, 3.893, 21.892], [3.194, 10.147, 13.101], [7.718, 1.45, 21.839], [9.483, 8.341, 16.173], [4.217, 1.448, 21.834], [2.468, 4.217, 20.076], [9.467, 1.496, 19.883], [5.968, 7.993, 21.462], [9.466, 7.994, 21.463], [9.309, 5.73, 16.093], [9.456, 0.04, 13.766], [0.935, 2.72, 17.763], [8.839, 6.147, 14.079], [2.248, 0.632, 14.251], [0.824, 0.208, 18.095], [7.256, 6.94, 14.005], [7.712, 4.565, 16.551], [2.349, 7.821, 15.919], [0.411, 3.936, 14.505]]}, "structure_after_r2SCAN": {"cell_angstrom": [10.5, 10.5, 27.0], "elements": "Si Si Si Si O Si O O O O O O O O Si O Si O O O O Si Si O Si O Si Si O Si O Si O O Si O O Si Si O Si O O O Si O Si O O O O O O O O Si O O O Si O O O O O O Si O O O Si O O O O Hf Hf Hf O O Hf O Hf O Hf O O Hf O O Hf Hf O O Hf Hf O O Hf Hf O O O O Hf O O Hf O Hf O O Hf O O O O O O O Hf O O O O Hf Hf O O O O O Hf Hf O O O O O O O O Hf Hf O Ga O Ga Ga O O Ga O O", "tags": "1011010101001010100110011001000000101001000111001101111100101101010111101222222221111221111221211111112211122121212122121112112122111222121222221111111111", "positions_angstrom": [[5.946, 1.319, 10.528], [0.029, 0.477, 6.098], [3.72, 8.996, 15.989], [1.333, 0.942, 9.673], [0.359, 4.674, 5.459], [10.015, 3.32, 10.477], [9.82, 3.483, 7.481], [9.473, 10.094, 11.924], [0.684, 6.24, 7.669], [7.351, 1.01, 11.226], [0.181, 1.954, 5.447], [3.672, 9.9, 7.751], [0.292, 6.844, 10.33], [10.15, 7.222, 5.47], [4.834, 3.764, 9.36], [7.643, 7.976, 5.548], [10.434, 5.862, 9.071], [6.54, 6.491, 7.346], [8.519, 3.264, 5.178], [5.468, 0.138, 9.521], [2.294, 2.242, 15.248], [5.299, 6.483, 8.358], [2.772, 0.63, 7.149], [4.162, 4.417, 14.239], [8.095, 10.055, 11.111], [7.267, 3.893, 7.401], [9.726, 9.904, 8.619], [3.391, 2.141, 11.364], [4.418, 3.445, 7.85], [9.18, 8.419, 5.975], [9.658, 9.838, 5.299], [4.358, 3.107, 6.28], [4.987, 6.878, 5.268], [2.139, 1.494, 8.377], [9.388, 3.477, 13.555], [1.559, 10.446, 6.307], [4.47, 7.986, 12.613], [0.732, 6.16, 6.039], [6.57, 6.749, 5.758], [5.216, 8.006, 8.927], [3.713, 6.039, 5.93], [9.44, 8.628, 7.594], [3.912, 6.239, 7.534], [2.532, 2.514, 12.713], [4.447, 9.413, 9.154], [7.027, 8.961, 11.604], [8.556, 4.02, 8.356], [9.779, 0.637, 7.543], [6.004, 2.727, 9.746], [8.251, 4.52, 14.109], [2.232, 6.563, 5.537], [0.201, 1.891, 10.304], [5.355, 5.302, 9.476], [1.779, 5.523, 12.365], [8.566, 3.238, 9.755], [0.873, 6.825, 11.887], [7.074, 5.351, 5.108], [8.817, 5.601, 8.679], [9.791, 3.744, 12.018], [9.993, 3.36, 5.87], [0.421, 4.428, 9.725], [2.491, 0.955, 10.777], [3.708, 4.437, 5.582], [0.654, 9.99, 9.395], [3.584, 1.677, 6.191], [4.843, 1.537, 11.716], [7.146, 3.866, 5.776], [3.596, 3.44, 10.403], [3.508, 9.166, 10.451], [8.451, 9.881, 9.554], [3.242, 8.87, 12.042], [5.812, 2.971, 5.546], [9.011, 3.544, 16.749], [0.671, 6.972, 21.538], [7.674, 6.972, 21.531], [4.174, 0.353, 20.06], [5.923, 3.018, 21.161], [7.674, 0.355, 20.062], [5.924, 4.488, 19.768], [9.426, 7.017, 19.575], [9.423, 3.018, 21.168], [2.807, 10.375, 15.999], [6.218, 8.568, 13.345], [6.302, 3.545, 16.474], [0.611, 9.654, 16.128], [5.925, 7.016, 19.575], [9.424, 4.489, 19.777], [2.558, 1.645, 17.232], [7.462, 8.47, 17.453], [4.149, 5.848, 17.85], [7.651, 10.056, 16.12], [7.674, 5.603, 20.058], [7.67, 4.166, 21.588], [0.552, 5.788, 17.919], [0.674, 5.605, 20.064], [4.541, 4.601, 16.127], [4.194, 0.637, 18.012], [6.064, 0.702, 15.954], [0.362, 4.478, 16.377], [2.301, 4.253, 13.742], [1.807, 8.123, 12.089], [5.204, 8.747, 15.376], [2.42, 1.769, 19.578], [2.422, 9.741, 19.777], [9.592, 1.834, 17.538], [7.704, 0.889, 17.936], [10.14, 6.904, 12.928], [0.672, 0.356, 20.064], [5.925, 1.766, 19.578], [5.836, 7.286, 17.463], [2.42, 7.02, 19.58], [9.022, 1.988, 13.86], [4.174, 5.604, 20.059], [7.722, 9.925, 14.154], [4.175, 6.97, 21.534], [6.044, 6.001, 15.99], [9.423, 9.74, 19.772], [4.174, 4.163, 21.586], [0.647, 10.462, 14.237], [5.924, 9.738, 19.771], [5.774, 1.837, 17.458], [4.003, 3.038, 17.282], [7.7, 5.89, 17.917], [0.673, 1.723, 21.539], [2.252, 5.232, 15.94], [9.315, 7.303, 17.438], [2.423, 3.017, 21.164], [0.73, 8.219, 17.619], [7.672, 9.414, 21.588], [0.67, 9.415, 21.589], [9.442, 0.547, 16.063], [3.995, 8.35, 17.509], [2.318, 6.911, 17.375], [2.422, 8.268, 21.165], [4.174, 9.412, 21.588], [0.674, 4.166, 21.591], [3.241, 10.148, 13.084], [7.674, 1.723, 21.538], [9.439, 8.592, 15.883], [4.173, 1.721, 21.533], [2.424, 4.49, 19.775], [9.423, 1.769, 19.581], [5.924, 8.266, 21.161], [9.422, 8.267, 21.161], [9.339, 5.983, 15.853], [9.382, 0.244, 13.577], [0.879, 2.942, 17.497], [8.83, 6.328, 13.942], [2.268, 0.89, 13.953], [0.766, 0.456, 17.811], [7.246, 7.093, 13.894], [7.662, 4.789, 16.192], [2.434, 8.004, 15.626], [0.275, 3.972, 14.379]]}, "run_times": ["melt and quench of 2 cells with the learned potential PET-MAD, 64 runs (154 atoms): 1,950 to 4,652 s each on 4 vCPUs (AMD EPYC, Intel Xeon).", "r²SCAN relaxation, 128 runs (154 atoms): 86 to 663 s each on 16 vCPUs (AMD EPYC, Intel Xeon).", "HSE06 single point, 4 runs (154 atoms): 330 to 685 s each on 16 vCPUs (AMD EPYC, Intel Xeon)."]}